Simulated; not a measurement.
{"material": "amorphous Al₁O₀.₆N₀.₆ on monolayer WSe₂", "family": "amorphous insulators on monolayer channels", "design": {"channel": "WSe2", "host": "Al", "guest": null, "share": 0.3, "nitrogen": 0.5}, "what": "one periodic stack of amorphous Al₁O₀.₆N₀.₆ and monolayer WSe₂, with two interfaces", "formula": "Al74W12H8N46O46Se24", "method": "A stack is periodic, with one perfect trigonal prismatic sheet of 12 formula units between the two faces of a film of the insulator. The film was melted and quenched alone by the learned potential PET-MAD, with every mass set to 25 u, and four hydrogens on each face, which extra anions balance (two H₂O in an oxide). Restraints kept it within 21 Å, the anions apart, and each hydrogen on an anion near its face. That potential, with D3's dispersion, laid the sheet on the film and set the stack's height. Then r²SCAN+rVV10 relaxed its atoms for up to about eight steps at Γ, and r²SCAN at one other k-point lined up the sheet and the film's middle by the potentials at their atoms. The insulator's edges are medians over 6 cells of the glass alone, which PET-MAD quenched and r²SCAN relaxed. They are from PBE0 with 1/ε∞ of exact exchange, in one snapshot of PET-MAD's zero-point and 300 K vibrations. The sheet is cut from the 2H crystal, as r²SCAN+rVV10 relaxes that. Its edges are the free sheet's in HSE06, each moved as spin–orbit coupling moves r²SCAN's. The code is our DFT code, but for the crystal, the spin–orbit shifts and the glass's ε∞, which are VASP's.", "check_against_measurements": {"summary": "This method failed its check, against 20 barriers for holes by photoemission on MoS₂ and WS₂ of one or more layers. A change of insulator was 1.31 eV off (root mean square), where 0.5 was allowed and predicting no change gives 1.28. The values were 1.0 eV off, and the worst, one each of TiO₂ and ZnO, 2.5 eV. Three changes of channel on silica were 0.95 eV off, against 0.57. Six conduction edges by internal photoemission were from 0.4 eV too low to 1.4 eV too high. These figures are from before hydrogen was tethered to the anions in the melt. The channel's gap, which the barrier for electrons subtracts, is unchecked, as are the density, the permittivity and the bonds.", "properties": {}}, "caveats": ["The barriers rest on the dipoles of the film's faces, which the potential and the assumed amount of hydrogen set, and the standard errors leave that out. The potential feels no long-range field, and nothing keeps a film unpolarised. So a stack's barriers are for the film's middle, between faces whose own can differ by 2 eV. An insulator that is grown on a sheet may meet it quite differently, and its screening of the sheet's gap isn't included.", "A stack has a gap if r²SCAN gives it over 0.3 eV at its one k-point. The others are averaged in, and the mean is unsound if they are the majority.", "By our own rule, a cell is partly crystallised if its cations' strongest Bragg peak is over half a perfect crystal's. Glassy ones have 0.15 to 0.4 of it, and some lie between.", "The hybrid's gaps of these glasses can miss those of real films by about 2 eV either way. Silica's is 9.9 eV against a measured 8.9 (Afanas'ev and Stesmans, 2000).", "The quick quench leaves defects in some films, such as molecules of water, or silicon with under four anions."], "this_stack": {"electron_barrier_ev": 0.934, "hole_barrier_ev": 2.003, "r2scan_gap_at_one_k_point_ev": 1.925}, "mean_of_all_stacks": {"electron_barrier_ev": 1.141, "hole_barrier_ev": 1.794, "percent_with_a_gap": 100.0}, "partly_crystallised": false, "strongest_bragg_peak_of_the_cations": 0.218, "closest_pair_across_without_hydrogen": {"atoms": "Se–O", "angstrom": 2.84}, "hydrogens_on_no_anion": 0, "oxygens_with_two_or_more_hydrogens": 0, "quench_ps": 14.4, "structure_from_learned_potential": {"lattice_angstrom": [[11.424, 0.0, 0.0], [-5.712, 9.894, 0.0], [0.0, 0.0, 27.63]], "sites_fractional": [["W", 0.1885, 0.6797, 0.0666], ["Se", 0.8563, 0.3478, 0.0052], ["Se", 0.8547, 0.3456, 0.1257], ["W", 0.3552, 0.0137, 0.0663], ["Se", 0.0219, 0.6797, 0.0064], ["Se", 0.0209, 0.6792, 0.1266], ["W", 0.1891, 0.1796, 0.0659], ["Se", 0.8543, 0.844, 0.0058], ["Se", 0.8544, 0.8463, 0.126], ["W", 0.3553, 0.5126, 0.0665], ["Se", 0.0239, 0.1807, 0.0049], ["Se", 0.0214, 0.1787, 0.1254], ["W", 0.5224, 0.8458, 0.0657], ["Se", 0.1895, 0.5135, 0.0064], ["Se", 0.1881, 0.5127, 0.1266], ["W", 0.5217, 0.3461, 0.0661], ["Se", 0.1885, 0.0125, 0.0059], ["Se", 0.1883, 0.0129, 0.1266], ["W", 0.6875, 0.6783, 0.0661], ["Se", 0.3554, 0.3466, 0.0058], ["Se", 0.3549, 0.3456, 0.1266], ["W", 0.8571, 0.013, 0.0645], ["Se", 0.5211, 0.6785, 0.0057], ["Se", 0.5219, 0.6802, 0.1265], ["W", 0.6892, 0.1807, 0.0649], ["Se", 0.3559, 0.8473, 0.0066], ["Se", 0.3564, 0.8469, 0.1263], ["W", 0.8544, 0.5126, 0.0661], ["Se", 0.5208, 0.1798, 0.0054], ["Se", 0.5234, 0.1796, 0.1261], ["W", 0.0216, 0.8462, 0.0663], ["Se", 0.6881, 0.5123, 0.0056], ["Se", 0.688, 0.5124, 0.1265], ["W", 0.0223, 0.3465, 0.0657], ["Se", 0.6886, 0.0126, 0.0048], ["Se", 0.6919, 0.014, 0.1235], ["O", 0.1835, 0.333, 0.7963], ["Al", 0.389, 0.6617, 0.6021], ["O", 0.0348, 0.9284, 0.7235], ["O", 0.0871, 0.7041, 0.5501], ["N", 0.7655, 0.7686, 0.698], ["Al", 0.378, 0.1424, 0.2833], ["O", 0.5888, 0.984, 0.2169], ["O", 0.116, 0.8154, 0.8211], ["Al", 0.8058, 0.7016, 0.47], ["N", 0.3055, 0.9526, 0.2842], ["O", 0.9597, 0.9781, 0.6354], ["N", 0.5855, 0.4305, 0.5201], ["Al", 0.3293, 0.9737, 0.3587], ["N", 0.6392, 0.6396, 0.4415], ["Al", 0.7054, 0.1334, 0.5405], ["N", 0.1957, 0.6939, 0.9014], ["N", 0.8106, 0.0593, 0.6804], ["Al", 0.4615, 0.1428, 0.462], ["N", 0.0666, 0.0837, 0.8322], ["N", 0.6355, 0.1919, 0.4846], ["O", 0.5217, 0.5622, 0.6834], ["O", 0.2502, 0.8373, 0.7272], ["Al", 0.2094, 0.1317, 0.5266], ["Al", 0.1955, 0.2656, 0.4429], ["Al", 0.6047, 0.666, 0.7336], ["Al", 0.5018, 0.8528, 0.3476], ["N", 0.7563, 0.2586, 0.595], ["Al", 0.3469, 0.2084, 0.6393], ["N", 0.2017, 0.1276, 0.2776], ["O", 0.2229, 0.0486, 0.6623], ["N", 0.1822, 0.6038, 0.7985], ["N", 0.9543, 0.6124, 0.374], ["N", 0.0173, 0.2526, 0.6204], ["O", 0.0351, 0.1459, 0.7286], ["Al", 0.5546, 0.75, 0.4478], ["Al", 0.5809, 0.3714, 0.8418], ["O", 0.3365, 0.6914, 0.5434], ["Al", 0.1527, 0.582, 0.3519], ["N", 0.2857, 0.4849, 0.6215], ["Al", 0.3516, 0.4512, 0.6776], ["Al", 0.7145, 0.5665, 0.5562], ["O", 0.6646, 0.5356, 0.8641], ["O", 0.3087, 0.9695, 0.4335], ["N", 0.5186, 0.4735, 0.3493], ["O", 0.0512, 0.2868, 0.4339], ["Al", 0.0962, 0.9618, 0.6158], ["O", 0.1693, 0.1033, 0.4573], ["Al", 0.7792, 0.2167, 0.4493], ["Al", 0.1584, 0.6084, 0.5198], ["Al", 0.6889, 0.3781, 0.4739], ["N", 0.4475, 0.7634, 0.2848], ["Al", 0.7915, 0.7265, 0.2759], ["Al", 0.5494, 0.8492, 0.7907], ["O", 0.8302, 0.5584, 0.4781], ["Al", 0.2858, 0.6884, 0.849], ["O", 0.1537, 0.261, 0.5138], ["N", 0.6926, 0.5504, 0.2633], ["Al", 0.1847, 0.3333, 0.5835], ["N", 0.0649, 0.4325, 0.5405], ["Al", 0.2874, 0.7882, 0.4284], ["Al", 0.4725, 0.8501, 0.5218], ["N", 0.1695, 0.5996, 0.2806], ["Al", 0.6465, 0.9969, 0.71], ["Al", 0.2572, 0.2224, 0.8162], ["Al", 0.1017, 0.7711, 0.8844], ["N", 0.8014, 0.7766, 0.3453], ["Al", 0.1309, 0.1115, 0.3435], ["N", 0.985, 0.6598, 0.7296], ["N", 0.535, 0.9935, 0.5601], ["O", 0.3555, 0.4296, 0.4419], ["N", 0.0162, 0.5195, 0.6353], ["N", 0.0269, 0.3999, 0.7168], ["O", 0.2856, 0.5238, 0.7165], ["O", 0.7555, 0.8582, 0.2608], ["O", 0.6061, 0.8113, 0.507], ["Al", 0.8824, 0.0744, 0.6172], ["N", 0.2942, 0.2518, 0.5826], ["Al", 0.6675, 0.1282, 0.3471], ["Al", 0.1769, 0.5269, 0.6645], ["Al", 0.8949, 0.9499, 0.696], ["Al", 0.3267, 0.578, 0.2867], ["Al", 0.5546, 0.0933, 0.614], ["O", 0.8504, 0.3919, 0.4322], ["Al", 0.5139, 0.456, 0.2783], ["O", 0.5208, 0.0024, 0.6704], ["N", 0.2887, 0.7194, 0.6419], ["Al", 0.5172, 0.4555, 0.4604], ["N", 0.5397, 0.3195, 0.4312], ["Al", 0.6153, 0.8926, 0.261], ["Al", 0.0105, 0.8057, 0.5296], ["N", 0.6754, 0.9859, 0.3189], ["N", 0.5103, 0.2315, 0.6181], ["Al", 0.9693, 0.2377, 0.3736], ["O", 0.8638, 0.783, 0.8009], ["N", 0.2877, 0.7788, 0.3615], ["Al", 0.462, 0.2849, 0.558], ["O", 0.5093, 0.8099, 0.7226], ["Al", 0.2939, 0.7846, 0.2876], ["O", 0.5516, 0.754, 0.3839], ["N", 0.9802, 0.782, 0.2773], ["O", 0.8989, 0.2305, 0.8091], ["Al", 0.6985, 0.6488, 0.8188], ["N", 0.109, 0.9693, 0.5524], ["Al", 0.7342, 0.1898, 0.7997], ["O", 0.587, 0.7174, 0.6008], ["Al", 0.0167, 0.1876, 0.7936], ["N", 0.144, 0.6456, 0.4564], ["Al", 0.1367, 0.9529, 0.43], ["Al", 0.9699, 0.5816, 0.4388], ["N", 0.0441, 0.2902, 0.2473], ["Al", 0.0125, 0.8983, 0.8324], ["Al", 0.1653, 0.4625, 0.7647], ["N", 0.9994, 0.3979, 0.3444], ["O", 0.2263, 0.2617, 0.3772], ["O", 0.7843, 1.0, 0.5675], ["Al", 0.2052, 0.282, 0.2564], ["Al", 0.5425, 0.3193, 0.3655], ["N", 0.715, 0.5349, 0.6185], ["O", 0.9937, 0.8132, 0.4612], ["N", 0.678, 0.5548, 0.76], ["O", 0.3067, 0.2845, 0.6875], ["Al", 0.3822, 0.8363, 0.691], ["Al", 0.6389, 0.6535, 0.3728], ["Al", 0.3521, 0.4343, 0.3741], ["O", 0.3777, 0.1591, 0.5122], ["Al", 0.9412, 0.4951, 0.6969], ["O", 0.074, 0.8042, 0.6377], ["Al", 0.1056, 0.8324, 0.6999], ["N", 0.0027, 0.8458, 0.8954], ["Al", 0.1321, 0.7156, 0.774], ["O", 0.7553, 0.3876, 0.6948], ["Al", 0.0107, 0.4321, 0.2764], ["Al", 0.8144, 0.9475, 0.3245], ["Al", 0.7103, 0.3992, 0.2731], ["N", 0.8139, 0.7433, 0.5356], ["O", 0.4491, 0.8038, 0.8408], ["O", 0.3979, 0.1597, 0.3478], ["N", 0.6905, 0.3102, 0.3373], ["O", 0.5148, 0.2945, 0.2631], ["N", 0.6467, 0.0255, 0.7743], ["Al", 0.7134, 0.8281, 0.5553], ["Al", 0.1832, 0.1183, 0.718], ["O", 0.8514, 0.182, 0.4994], ["O", 0.6029, 0.7232, 0.7934], ["N", 0.6687, 0.3069, 0.8033], ["Al", 0.6872, 0.405, 0.7504], ["O", 0.2761, 0.1393, 0.7682], ["Al", 0.0248, 0.2988, 0.498], ["Al", 0.6658, 0.6498, 0.6455], ["N", 0.3518, 0.4433, 0.2618], ["N", 0.9697, 0.1006, 0.34], ["Al", 0.9606, 0.7636, 0.3487], ["Al", 0.8515, 0.7044, 0.7417], ["O", 0.8596, 0.409, 0.2536], ["N", 0.4034, 0.2974, 0.8553], ["N", 0.122, 0.9419, 0.3619], ["O", 0.5041, 0.0105, 0.3701], ["O", 0.7916, 0.1595, 0.3932], ["O", 0.4374, 0.8165, 0.4573], ["Al", 0.971, 0.2335, 0.6892], ["Al", 0.1392, 0.9403, 0.2832], ["Al", 0.9507, 0.367, 0.5951], ["Al", 0.86, 0.4254, 0.3644], ["O", 0.2874, 0.5332, 0.352], ["Al", 0.6933, 0.3659, 0.6304], ["Al", 0.1209, 0.6923, 0.6129], ["H", 0.9691, 0.2018, 0.262], ["H", 0.021, 0.2848, 0.2112], ["H", 0.9927, 0.71, 0.2599], ["H", 0.6597, 0.0746, 0.2109], ["H", 0.2331, 0.7055, 0.9353], ["H", 0.0433, 0.0949, 0.867], ["H", 0.9585, 0.856, 0.9253], ["H", 0.3994, 0.3569, 0.882]]}, "structure_after_r2scan": {"lattice_angstrom": [[11.424, 0.0, 0.0], [-5.712, 9.894, 0.0], [0.0, 0.0, 27.63]], "sites_fractional": [["W", 0.2318, 0.6654, 0.0757], ["Se", 0.8993, 0.3328, 0.0149], ["Se", 0.8982, 0.3314, 0.1354], ["W", 0.3991, 0.9989, 0.0759], ["Se", 0.0647, 0.6659, 0.0156], ["Se", 0.0652, 0.665, 0.1367], ["W", 0.2339, 0.1657, 0.0753], ["Se", 0.8982, 0.8302, 0.016], ["Se", 0.8989, 0.8323, 0.1365], ["W", 0.3988, 0.499, 0.076], ["Se", 0.0673, 0.166, 0.0147], ["Se", 0.0676, 0.1656, 0.1355], ["W", 0.5664, 0.8321, 0.0759], ["Se", 0.2329, 0.4995, 0.0151], ["Se", 0.2317, 0.499, 0.1362], ["W", 0.5664, 0.3331, 0.0753], ["Se", 0.2323, 0.9979, 0.0152], ["Se", 0.2331, 0.9994, 0.1365], ["W", 0.7316, 0.6643, 0.0764], ["Se", 0.3996, 0.3333, 0.015], ["Se", 0.3997, 0.3322, 0.1361], ["W", 0.9006, 0.9989, 0.075], ["Se", 0.5658, 0.6651, 0.0156], ["Se", 0.5652, 0.6653, 0.137], ["W", 0.7324, 0.1649, 0.075], ["Se", 0.3998, 0.8324, 0.0156], ["Se", 0.3985, 0.8316, 0.1362], ["W", 0.8984, 0.499, 0.0757], ["Se", 0.5652, 0.1653, 0.0149], ["Se", 0.5663, 0.167, 0.1354], ["W", 0.0659, 0.8323, 0.0762], ["Se", 0.7327, 0.4998, 0.015], ["Se", 0.7322, 0.4977, 0.1366], ["W", 0.0662, 0.3325, 0.0752], ["Se", 0.7327, 0.9979, 0.0147], ["Se", 0.736, 0.9993, 0.1348], ["O", 0.1761, 0.3338, 0.7936], ["Al", 0.3795, 0.6636, 0.6001], ["O", 0.0217, 0.9243, 0.7218], ["O", 0.0773, 0.7059, 0.5477], ["N", 0.7573, 0.7706, 0.6959], ["Al", 0.3661, 0.1444, 0.2806], ["O", 0.586, 0.0022, 0.2165], ["O", 0.1104, 0.8174, 0.8204], ["Al", 0.7949, 0.7036, 0.4675], ["N", 0.2941, 0.9543, 0.2826], ["O", 0.9513, 0.9815, 0.6338], ["N", 0.5725, 0.4322, 0.5179], ["Al", 0.3193, 0.9764, 0.3561], ["N", 0.6279, 0.6416, 0.4387], ["Al", 0.6947, 0.1356, 0.5381], ["N", 0.1985, 0.7025, 0.9015], ["N", 0.8012, 0.0621, 0.6779], ["Al", 0.4515, 0.1473, 0.4595], ["N", 0.0601, 0.086, 0.8315], ["N", 0.6242, 0.1936, 0.4823], ["O", 0.5153, 0.5613, 0.6819], ["O", 0.2426, 0.8397, 0.7256], ["Al", 0.1974, 0.1328, 0.5244], ["Al", 0.1848, 0.2669, 0.4407], ["Al", 0.6004, 0.6632, 0.7324], ["Al", 0.4927, 0.8563, 0.3444], ["N", 0.746, 0.2616, 0.5926], ["Al", 0.3361, 0.2093, 0.6378], ["N", 0.1901, 0.129, 0.2755], ["O", 0.2121, 0.049, 0.6611], ["N", 0.1747, 0.6055, 0.7981], ["N", 0.9235, 0.6135, 0.3748], ["N", 0.0077, 0.2553, 0.6184], ["O", 0.0229, 0.1434, 0.7271], ["Al", 0.5431, 0.752, 0.4453], ["Al", 0.5755, 0.3757, 0.8404], ["O", 0.3266, 0.6927, 0.5411], ["Al", 0.1507, 0.5821, 0.3488], ["N", 0.2775, 0.4869, 0.6197], ["Al", 0.3439, 0.4538, 0.676], ["Al", 0.7059, 0.5687, 0.5531], ["O", 0.6587, 0.5395, 0.863], ["O", 0.296, 0.9707, 0.4299], ["N", 0.509, 0.4757, 0.3462], ["O", 0.0417, 0.2899, 0.4313], ["Al", 0.0862, 0.9628, 0.6141], ["O", 0.1557, 0.1032, 0.4545], ["Al", 0.7684, 0.2193, 0.4471], ["Al", 0.1478, 0.6102, 0.517], ["Al", 0.6785, 0.38, 0.4722], ["N", 0.4382, 0.7675, 0.2813], ["Al", 0.7796, 0.7313, 0.2722], ["Al", 0.5436, 0.8517, 0.788], ["O", 0.8184, 0.5597, 0.479], ["Al", 0.2824, 0.6923, 0.8478], ["O", 0.1443, 0.2634, 0.5111], ["N", 0.6816, 0.554, 0.2604], ["Al", 0.1751, 0.3343, 0.5823], ["N", 0.0536, 0.4348, 0.5379], ["Al", 0.276, 0.7896, 0.4257], ["Al", 0.462, 0.8526, 0.5195], ["N", 0.1611, 0.6016, 0.2778], ["Al", 0.6371, 0.9998, 0.7079], ["Al", 0.25, 0.2244, 0.8144], ["Al", 0.1028, 0.7776, 0.884], ["N", 0.7872, 0.7818, 0.3413], ["Al", 0.1185, 0.1139, 0.341], ["N", 0.9785, 0.6614, 0.7283], ["N", 0.5248, 0.9962, 0.558], ["O", 0.3448, 0.4306, 0.4392], ["N", 0.0088, 0.5223, 0.6332], ["N", 0.02, 0.4027, 0.7147], ["O", 0.2776, 0.5266, 0.7146], ["O", 0.7454, 0.864, 0.2568], ["O", 0.5968, 0.8157, 0.504], ["Al", 0.8729, 0.0765, 0.615], ["N", 0.2823, 0.2512, 0.5809], ["Al", 0.6562, 0.1312, 0.3447], ["Al", 0.1681, 0.5284, 0.6629], ["Al", 0.8846, 0.9529, 0.6943], ["Al", 0.3184, 0.5808, 0.2819], ["Al", 0.5453, 0.0964, 0.6119], ["O", 0.838, 0.3947, 0.4308], ["Al", 0.5031, 0.4582, 0.275], ["O", 0.5111, 0.0056, 0.6682], ["N", 0.2797, 0.7215, 0.6396], ["Al", 0.5064, 0.4576, 0.458], ["N", 0.5302, 0.3229, 0.4286], ["Al", 0.6061, 0.8988, 0.258], ["Al", 0.9995, 0.8069, 0.5277], ["N", 0.665, 0.9905, 0.316], ["N", 0.4998, 0.234, 0.6161], ["Al", 0.9591, 0.243, 0.3715], ["O", 0.8596, 0.788, 0.8009], ["N", 0.2764, 0.7788, 0.3587], ["Al", 0.4503, 0.286, 0.5558], ["O", 0.5001, 0.8152, 0.7207], ["Al", 0.2831, 0.7866, 0.2853], ["O", 0.5404, 0.757, 0.3814], ["N", 0.9678, 0.7835, 0.2752], ["O", 0.8932, 0.2337, 0.8086], ["Al", 0.6939, 0.6532, 0.8177], ["N", 0.099, 0.9703, 0.5505], ["Al", 0.7284, 0.1926, 0.7983], ["O", 0.5769, 0.7189, 0.5985], ["Al", 0.0089, 0.1884, 0.7926], ["N", 0.1319, 0.647, 0.4534], ["Al", 0.124, 0.9536, 0.427], ["Al", 0.9564, 0.5852, 0.4376], ["N", 0.0327, 0.2941, 0.2464], ["Al", 0.0084, 0.9011, 0.833], ["Al", 0.1581, 0.4649, 0.7633], ["N", 0.99, 0.4062, 0.343], ["O", 0.2164, 0.2628, 0.3748], ["O", 0.7752, 0.0026, 0.5652], ["Al", 0.1927, 0.2825, 0.2537], ["Al", 0.5322, 0.3216, 0.3628], ["N", 0.7073, 0.5381, 0.6155], ["O", 0.9824, 0.8141, 0.4588], ["N", 0.6773, 0.5611, 0.759], ["O", 0.2947, 0.2854, 0.6858], ["Al", 0.3736, 0.8391, 0.689], ["Al", 0.6276, 0.6564, 0.3699], ["Al", 0.3426, 0.4345, 0.3713], ["O", 0.3658, 0.1623, 0.5092], ["Al", 0.9339, 0.4979, 0.6948], ["O", 0.0655, 0.8058, 0.6359], ["Al", 0.0986, 0.8341, 0.698], ["N", 0.0049, 0.8522, 0.8963], ["Al", 0.1253, 0.7178, 0.7729], ["O", 0.7479, 0.3912, 0.6927], ["Al", 0.9999, 0.4363, 0.2744], ["Al", 0.8031, 0.9522, 0.3213], ["Al", 0.6989, 0.402, 0.2707], ["N", 0.8033, 0.7471, 0.533], ["O", 0.4449, 0.8074, 0.8385], ["O", 0.3875, 0.1617, 0.3451], ["N", 0.68, 0.3126, 0.3346], ["O", 0.5046, 0.2967, 0.2608], ["N", 0.6424, 0.0293, 0.7723], ["Al", 0.7028, 0.8308, 0.5529], ["Al", 0.1723, 0.1185, 0.7165], ["O", 0.8413, 0.1838, 0.4968], ["O", 0.5968, 0.7252, 0.791], ["N", 0.6639, 0.3111, 0.8019], ["Al", 0.6859, 0.4113, 0.7494], ["O", 0.2647, 0.1377, 0.7666], ["Al", 0.0148, 0.3011, 0.4956], ["Al", 0.6581, 0.6527, 0.6433], ["N", 0.3409, 0.444, 0.258], ["N", 0.9584, 0.1057, 0.3374], ["Al", 0.9428, 0.7648, 0.3463], ["Al", 0.8507, 0.715, 0.7405], ["O", 0.8487, 0.4128, 0.2513], ["N", 0.3971, 0.3016, 0.8528], ["N", 0.1074, 0.9434, 0.3588], ["O", 0.4926, 0.0117, 0.3674], ["O", 0.7816, 0.1648, 0.3906], ["O", 0.4254, 0.8174, 0.4549], ["Al", 0.9617, 0.2352, 0.6874], ["Al", 0.1272, 0.9412, 0.2825], ["Al", 0.9412, 0.3696, 0.5929], ["Al", 0.8474, 0.4302, 0.363], ["O", 0.2811, 0.5343, 0.3479], ["Al", 0.6837, 0.3688, 0.6283], ["Al", 0.1131, 0.6948, 0.6107], ["H", 0.9573, 0.2059, 0.261], ["H", 0.009, 0.2906, 0.2105], ["H", 0.9786, 0.7126, 0.2564], ["H", 0.6585, 0.0945, 0.216], ["H", 0.2472, 0.7278, 0.9337], ["H", 0.0382, 0.0989, 0.8663], ["H", 0.9646, 0.8667, 0.9264], ["H", 0.3926, 0.3619, 0.8791]]}, "definitions": "The barrier for holes is the channel's valence edge less the insulator's, and that for electrons is the insulator's conduction edge less the channel's. By our own rule, the glass's valence edge passes over one filled level for every 20 anions, which in oxides usually puts it 0.2 to 0.7 eV under the highest, and with nitrogen can put it further. Its conduction edge passes over up to as many empty levels that are spread over fewer than ten atoms.", "run_times": ["r²SCAN and HSE06 on the channel in our DFT code, 2 runs (3 to 12 atoms): 24 to 45 s each on 16 vCPUs (AMD EPYC, Intel Xeon).", "melt, quench and vibrations of the glass with PET-MAD, 6 runs (132 atoms): 2,852 to 2,933 s each on 4 vCPUs (AMD EPYC).", "r²SCAN relaxation of the glass in our DFT code, 6 runs (132 atoms): 133 to 817 s each on 16 vCPUs (AMD EPYC, Intel Xeon).", "levels of the glass in our DFT code, once with HSE06 and twice with dielectric-dependent PBE0, 6 runs (132 atoms): 118 to 254 s each on 16 vCPUs (AMD EPYC, Intel Xeon).", "melt and quench of the film with PET-MAD, 16 runs (174 atoms): 2,752 to 4,100 s each on 4 vCPUs (AMD EPYC).", "relaxation of the sheet on the film with PET-MAD and D3, 16 runs (210 atoms): 309 to 1,472 s each on 4 vCPUs (AMD EPYC, Intel Xeon).", "r²SCAN+rVV10 relaxation of the stack in our DFT code, 16 runs (210 atoms): 64 to 132 s each on 16 vCPUs (AMD EPYC, Intel Xeon)."]}